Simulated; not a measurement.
{"formula": "Sc5AsSe4", "space_group": "Immm", "property": "core-level shift in X-ray photoemission", "of": {"line": "Sc 2p", "reference": "scandium, in space group 194"}, "method": {"name": "r²SCAN without spin–orbit coupling, with a core electron lifted to the Fermi level on one atom in a supercell of 80 atoms, and the valence electrons relaxed (ΔSCF). Our own script subtracts the reference crystal's result", "program": "VASP 6.6.1", "known_error": "In our tests on 43 lines of metals it missed the measured shifts by 0.3 eV on average, and Pd's and Pt's in intermetallics were about 0.6 too high."}, "notes": ["The sites of Sc are numbered as the structure lists them, and a value without a site is the mean over its atoms.", "A positive shift is a higher binding energy than the reference's. The initial-state part is from the level's depth in the ground state, and the screening part is positive where the hole is screened less well than in the reference. Satellites, vibrations and surfaces are left out.", "The level's depth is from the crystal's own cell, and the screening part from two runs of the supercell with the same settings, with the hole and without. There the hole's atom is a species of its own, and the others may have softer PAW files.", "The reference was calculated at its measured structure."], "values": {"binding_energy_from_the_fermi_level_eV": 399.26, "binding_energy_shift_eV": 0.96, "initial_state_part_eV": 1.33, "screening_part_eV": -0.37, "binding_energy_from_the_fermi_level_by_site_eV": {"Sc1": 399.28, "Sc2": 399.23, "Sc3": 399.28}, "binding_energy_shift_by_site_eV": {"Sc1": 0.98, "Sc2": 0.93, "Sc3": 0.98}, "initial_state_part_by_site_eV": {"Sc1": 1.32, "Sc2": 1.41, "Sc3": 1.26}, "screening_part_by_site_eV": {"Sc1": -0.33, "Sc2": -0.49, "Sc3": -0.28}, "counted_from": "the Fermi level", "reference_counted_from": "the Fermi level"}, "structure": {"cell": {"a": 3.865, "b": 5.454, "c": 19.349}, "sites": [["Sc", "2a", 0, 0, 0], ["Sc", "4i", 0, 0, 0.2013], ["Sc", "4i", 0, 0, 0.4045], ["As", "2d", 0.5, 0, 0.5], ["Se", "4j", 0.5, 0, 0.1011], ["Se", "4j", 0.5, 0, 0.3011]], "relaxed_in": "r²SCAN", "starting_structure": "a calculated one from the Alexandria database"}, "ground_state": {"method": "r²SCAN", "program": "our DFT code", "energy_above_hull_meV_per_atom": 20, "magnetic_order": "none"}, "run_times": {"this_property": ["VASP, r²SCAN ground state with its core levels, 2 runs: 26 s (2 atoms, 5,200 k-points) and 2.7 min (10 atoms, 480 k-points) on 16 vCPUs.", "VASP, r²SCAN ΔSCF core-level binding energy from a ground state and a core-hole run, 4 runs: from 11 min (36 atoms, 48 k-points) to 65 min (80 atoms, 18 k-points) on 16 vCPUs, summing to 2.7 h.", "Together these used 44 vCPU-hours.", "Its runs, timed or not, include those on its reference."]}}